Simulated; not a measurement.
{"formula": "LiBiSnTe3", "space_group": "P3m1", "property": "refractive index and optical absorption", "method": {"name": "r²SCAN+rVV10 by independent particles, moved to HSE06's gap, without excitons, local fields, phonons or spin–orbit coupling", "program": "dft", "known_error": "In our test on PbTe, whose gap spin–orbit coupling nearly closes, this method falsely made it a solar cell of 28% efficiency."}, "notes": ["If p, d or f levels of Bi and Te form a band edge, spin–orbit coupling mixes them, which can brighten a weak or forbidden transition, though not one that parity forbids.", "The onsets share the error of HSE06's gap. In our tests on 56 compounds of Tl, Pb or Bi, HSE06 without spin–orbit coupling missed the measured gap by 0.5 eV on average, and was usually too wide.", "The remaining notes are on the crystal's structure and ground state.", "The ground state's two gaps alone don't show whether spin–orbit coupling has inverted the bands.", "Without spin–orbit coupling, the gap in r²SCAN+rVV10 of a compound of Pb, Bi or Po can be far wider than the real one, as it is in PbTe and Bi₂Te₃.", "With spin–orbit coupling a gap in r²SCAN+rVV10 is usually too narrow, unless the bands are inverted, so it needn't be nearer the real one than the gap without."], "caution": "Some of these results are doubtful; see the notes after them.", "values": {"refractive_index_at_long_wavelengths": 4.6, "electronic_permittivity": 21.2, "refractive_index_at_589_nm": 7.23, "refractive_index_at_589_nm_by_polarisation": {"across c": 7.27, "along c": 7.16}, "birefringence_at_long_wavelengths": 0.209, "birefringence_at_589_nm": 0.108, "abbe_number": null, "onset_of_direct_absorption_at_1_per_μm_eV": 1.05, "onset_above_band_gap_eV": 0.24, "onset_of_direct_absorption_at_10_per_μm_eV": 1.29, "direct_absorption_at_589_nm_per_μm": 47, "efficiency_of_an_ideal_solar_cell_0.5_μm_thick_by_direct_absorption_percent": 23.1}, "structure": {"cell": {"a": 4.4, "c": 10.856}, "sites": [["Li", "1a", 0, 0, 0], ["Bi", "1b", "1/3", "2/3", 0.3239], ["Sn", "1c", "2/3", "1/3", 0.6876], ["Te", "1a", 0, 0, 0.493], ["Te", "1b", "1/3", "2/3", 0.8431], ["Te", "1c", "2/3", "1/3", 0.1522]], "relaxed_in": "r²SCAN+rVV10", "starting_structure": "a calculated one, made by putting other elements into a structure from the Materials Project or the Crystallography Open Database and relaxing it with the learned potential PET-OMat"}, "ground_state": {"method": "r²SCAN+rVV10", "program": "dft", "energy_above_hull_meV_per_atom": 15, "magnetic_order": "none"}, "notes_on_the_results": {"notes": ["Spin–orbit coupling takes much of HSE06's gap, so this spectrum, which lacks it, may be far from the real one.", "Every transition is moved up by 0.14 eV, which makes the least direct gap 0.81 eV, as in HSE06. That is also its band gap.", "The transition across r²SCAN+rVV10's least direct gap, at Γ, is weak: its Kane energy 2|p|²/m is 0.72 eV, as a mean over polarisations (0.00 across c and 2.1 along c). The first transition at that point whose mean Kane energy is 1 eV or more lies 0.30 eV higher.", "The polarisations' onsets lie close together: their spread, from where one reaches 1 per μm to where all do, is 0.04 eV.", "Up to 8 eV, the mean ε₂, smoothed by 0.1 eV, has peaks of 46 at 2.3 eV and 5.5 at 7.1 eV.", "Light of 589 nm lies above the direct gap, so the index there is the real part of a complex one, which we haven't tested and which can change fast with the wavelength. The mean index doesn't rise from 656 nm to 486, where it is 5.99 and 5.08, so it has no Abbe number.", "Sunlight (AM1.5G) offers 53.7 mA/cm² above the band gap of 0.81 eV, of which a film 500 nm thick on a mirror, with no reflection at its front, absorbs 47.8. With only the radiative loss of a perfect absorber with that gap, a film's efficiency would be 23.1%.", "Spin–orbit coupling, which is left out, narrows the least direct gap by 0.62 eV, and may move the onsets by as much. A solar cell's efficiency could be far from this one.", "Spin–orbit coupling may invert these bands, which would make this spectrum's edge false."]}, "run_times": {"this_property": ["HSE06 single point with band energies (6 atoms, 72 k-points, bands at 4 k-points): 27 s on 16 vCPUs (AMD EPYC).", "r²SCAN+rVV10 single point with independent-particle optics (6 atoms, 243 k-points, 73 bands, k·p interpolation between the k-points): 58 s on 4 vCPUs (Intel Xeon).", "r²SCAN+rVV10 single point with independent-particle optics (6 atoms, 243 k-points, 1 k-point for the optics, 11 empty bands): 41 s on 4 vCPUs (Intel Xeon).", "Together these used 14 vCPU-minutes."]}}